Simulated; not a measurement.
{"formula": "Fe3Sb4O6F6", "space_group": "R3m", "property": "surface energy and band edges", "of": {"face": "(0 2 -2 1)", "terminations": ["half a plane of O2F2, with 2 Sb at 0.76 Å and Fe3O4F4 at 2.05 Å beneath it as cut", "half a plane of O2F2, with 2 Sb at 0.74 Å beneath it as cut"]}, "method": {"name": "r²SCAN+U (U = 2.5 eV on Fe) on a slab", "program": "dft"}, "notes": ["Those differ slightly, which adds to the error of any difference between the runs, and can by itself fail a check.", "The cut leaves half of one plane on each side, and a face that ends in a whole plane can have very different values.", "The cut breaks 2.9 Fe–F (2.07 to 2.08 Å) and 2.9 Fe–O (2.09 to 2.13 Å) bonds per nm², for the two new faces together.", "The slab's two sides differ, so its energy and stress are their means, and any pair of numbers is in the order of the terminations.", "With a U, the d or f electrons at a face may have several states, and no other was sought.", "The slab is bare and stoichiometric. A learned potential (PET-OMat) chose its cut.", "The values leave out spin–orbit coupling.", "The remaining notes are on the crystal's structure and ground state.", "In our tests on oxides, the gap in r²SCAN with a U missed measured ones by 0.5 eV on average, and was about as often too wide as too narrow.", "r²SCAN+U can choose the wrong magnetic order, or give one to a crystal that really has none.", "With a U, an order of the d orbitals can distort a crystal far more than it really does."], "caution": "Some of these results are doubtful; see the notes after them.", "structure": {"cell": {"a": 11.791, "c": 7.104}, "sites": [["Fe", "9b", 0.1654, 0.8346, 0], ["Sb", "3a", 0, 0, 0.9845], ["Sb", "9b", 0.1043, 0.8957, 0.5598], ["O", "9b", 0.0813, 0.9187, 0.8322], ["O", "9b", 0.2519, 0.7481, 0.1675], ["F", "18c", 0.001, 0.2546, 0.1714]], "relaxed_in": "r²SCAN+U (U = 2.5 eV on Fe)", "starting_structure": "a calculated one from the Open Quantum Materials Database", "slab": {"atoms": 114, "thickness_A": 24.9, "surface_cell": {"a": 8.29, "b": 8.29, "gamma": 90.6}}}, "values": {"mean_surface_energy_J_per_m2": null, "ionisation_energy_eV": null, "electron_affinity_eV": null}, "ground_state": {"method": "r²SCAN+U", "program": "dft", "energy_above_hull_meV_per_atom": 7, "magnetic_order": "antiferromagnetic"}, "notes_on_the_results": {"notes": ["As cut, the slab has an electric field inside, from a polar cut or from charge that passes between its sides, and it wasn't relaxed. Another termination of this face needn't have one. Such a field tilts a slab's levels, and makes its energy depend on its thickness. So its figures are unreliable, and none is given as a value.", "The remaining notes are on the crystal's structure and ground state.", "The crystal's relaxation began in space group I-43m with 19 atoms in the primitive cell, and didn't keep that symmetry."], "on_the_method": {"known_error": "None applies, since it gives no value."}}, "run_times": {"this_property": ["The learned potential PET-OMat, first guess at the structure, which DFT may not use (38 atoms): 13 s on 4 vCPUs (AMD EPYC).", "The learned potential PET-OMat, screening and relaxations of candidate slabs, 7 runs: from 10 s (at most 96 atoms) to 14 min (at most 200 atoms, 9 faces) on 16 vCPUs, summing to 33 min.", "r²SCAN+U single point, 12 runs (spin-polarised): from 16 s (38 atoms, 3×3×3 k-mesh) to 37 min (190 atoms, 4 k-points, cell with vacuum) on 16 vCPUs, summing to 77 min.", "r²SCAN+U single point (190 atoms, 20 k-points, spin-polarised, cell with vacuum): 77 min on 32 vCPUs (Intel Xeon).", "r²SCAN+U relaxation in a fixed cell, 7 runs (spin-polarised): from 5.2 min (38 atoms, 32 k-points, 18 steps) to 40 min (114 atoms, 4 k-points, cell with vacuum, 11 steps) on 16 vCPUs, summing to 1.9 h.", "r²SCAN+U single point, 2 runs (190 atoms, 4 k-points, spin-polarised, cell with vacuum): 39 min to 5.1 h each on 32 vCPUs.", "r²SCAN+U single point, with its SCF unconverged (190 atoms, 4 k-points, spin-polarised, cell with vacuum): 33 min on 32 vCPUs (AMD EPYC).", "r²SCAN+U single point, out of memory, 2 runs (190 atoms, spin-polarised, cell with vacuum): 16 s (20 k-points) and 34 s (4 k-points) on 32 vCPUs (Intel Xeon).", "r²SCAN+U single point with band energies (38 atoms, 3×3×3 k-mesh, bands at 1 k-point, spin-polarised): 16 s on 16 vCPUs (Intel Xeon).", "HSE06 single point (38 atoms, 3×3×3 k-mesh, spin-polarised): 1.9 min on 16 vCPUs (AMD EPYC).", "PBEsol+U single point, 2 runs (38 atoms, 4 k-points, spin-polarised): 11 to 13 s each on 4 vCPUs (AMD EPYC).", "PBEsol+U search for the lowest filling of the orbitals (38 atoms, 4 k-points, spin-polarised, light settings): 2.4 min on 4 vCPUs (AMD EPYC).", "HSE06 single point (38 atoms, 3×3×3 k-mesh, spin-polarised): 3.9 min on 32 vCPUs (AMD EPYC).", "Together these used 306 vCPU-hours.", "These runs were for 6 cuts of its faces together."]}}